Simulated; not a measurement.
{"formula": "Sr2Zn3As2O2", "space_group": "I4/mmm", "property": "phonon spectrum", "method": {"name": "harmonic phonons by finite displacements in r²SCAN", "program": "Our DFT code for the forces and phonopy 4.13 for the interpolation, with our own scripts for the force constants and sums", "known_error": "In our tests of r²SCAN, 11 of 136 crystals with a measured structure had an imaginary mode, and in 7 crystals whose lowest mode was at 20i to 73i cm⁻¹, VASP's lay within 9 cm⁻¹ of it."}, "notes": ["The force constants are from frozen waves at 4 distinct wavevectors, on a superlattice that is at least 8 Å across.", "The LO–TO splitting is from Born charges and ε∞ found by perturbation theory in our DFT code with r²SCAN.", "The optical frequencies at Γ are without the shift of the longitudinal modes.", "The zone's boundary is listed only where a wave doubles the cell.", "The dispersion's lines are in the reciprocal axes of the conventional cell, and run from Γ up to the wave that doubles the primitive cell. A point with * is interpolated, which is least sure for the lowest branches, and can make a real mode imaginary. At ζ = 0 the longitudinal modes have their shift for that direction. On a superlattice under 10 Å across, a low mode with * can be off by half or more, as one was in our test of HfVGe.", "A negative frequency is an imaginary one.", "Wavevectors q are in the reciprocal axes of the conventional cell.", "The remaining notes are on the crystal's structure and ground state.", "The gap of an oxide of Zn, Cd, In or tetravalent Sn in r²SCAN is often half the real one."], "caution": "Some of these results are doubtful; see the notes after them.", "structure": {"cell": {"a": 4.081, "c": 18.977}, "sites": [["Sr", "4e", 0, 0, 0.4153], ["Zn", "2a", 0, 0, 0], ["Zn", "4d", 0, 0.5, 0.25], ["As", "4e", 0, 0, 0.1693], ["O", "4c", 0, 0.5, 0]], "relaxed_in": "r²SCAN", "starting_structure": "a calculated one from the Materials Project"}, "values": {"has_imaginary_modes": true, "most_imaginary_frequency_cm-1": -94, "most_imaginary_at": "q = (1/2, 1/2, 0)", "highest_frequency_cm-1": 563, "optical_frequencies_at_gamma_cm-1": [58, 74, 74, 79, 79, 113, 113, 122, 129, 158, 158, 165, 165, 182, 187, 187, 187, 204, 218, 276, 276, 329, 480, 480], "highest_longitudinal_frequency_at_gamma_cm-1": 491, "frequencies_at_zone_boundary_cm-1": {"q = (1/2, 1/2, 0)": [-94, 83, 84, 102, 104, 108, 108, 118, 120, 123, 124, 127, 128, 163, 184, 185, 185, 186, 188, 211, 214, 237, 238, 252, 253, 443, 563], "q = (0, 0, 1)": [43, 43, 45, 45, 62, 66, 96, 96, 106, 106, 114, 128, 159, 159, 165, 165, 187, 187, 189, 194, 198, 242, 276, 276, 415, 480, 480], "q = (1/2, 0, 1/2)": [50, 78, 78, 79, 89, 95, 103, 111, 127, 129, 148, 154, 156, 159, 173, 174, 192, 192, 197, 204, 235, 249, 268, 323, 386, 464, 486]}, "dispersion_cm-1": {"(ζ, 0, 0)": {"ζ = 0": [0, 0, 0, 58, 74, 74, 79, 79, 113, 113, 122, 129, 158, 162, 165, 182, 187, 187, 187, 191, 204, 218, 276, 329, 334, 480, 491], "ζ = 1/2*": [49, 78, 78, 82, 83, 96, 103, 111, 128, 128, 149, 152, 157, 159, 173, 174, 191, 193, 197, 204, 235, 249, 268, 323, 386, 464, 486], "ζ = 1": [43, 43, 45, 45, 62, 66, 96, 96, 106, 106, 114, 128, 159, 159, 165, 165, 187, 187, 189, 194, 198, 242, 276, 276, 415, 480, 480]}, "(ζ, ζ, 0)": {"ζ = 0": [0, 0, 0, 58, 74, 74, 79, 79, 113, 113, 122, 129, 158, 162, 165, 182, 187, 187, 187, 191, 204, 218, 276, 329, 334, 480, 491], "ζ = 1/4*": [50, 59, 71, 88, 99, 102, 102, 107, 117, 119, 134, 137, 158, 176, 178, 185, 190, 197, 204, 209, 213, 226, 260, 274, 368, 404, 544], "ζ = 1/2": [-94, 83, 84, 102, 104, 108, 108, 118, 120, 123, 124, 127, 128, 163, 184, 185, 185, 186, 188, 211, 214, 237, 238, 252, 253, 443, 563]}, "(0, 0, ζ)": {"ζ = 0": [0, 0, 0, 74, 74, 79, 79, 82, 113, 113, 129, 129, 158, 158, 165, 165, 182, 187, 187, 187, 204, 242, 276, 276, 414, 480, 480], "ζ = 1/2*": [23, 23, 35, 61, 61, 79, 89, 89, 110, 110, 121, 128, 159, 159, 165, 165, 187, 187, 187, 188, 202, 242, 276, 276, 415, 480, 480], "ζ = 1": [43, 43, 45, 45, 62, 66, 96, 96, 106, 106, 114, 128, 159, 159, 165, 165, 187, 187, 189, 194, 198, 242, 276, 276, 415, 480, 480]}}, "density_of_states": {"bin_width_cm-1": 40, "percent_of_modes": [1, 10, 23, 13, 22, 11, 6, 3, 1, 2, 2, 1, 1, 2, 0], "percent_imaginary": 0.1}, "mean_frequency_cm-1": null, "zero_point_energy_meV_per_atom": null, "vibrational_entropy_J_per_K_mol_atoms": null, "isochoric_heat_capacity_J_per_K_mol_atoms": null}, "ground_state": {"method": "r²SCAN", "program": "our DFT code", "energy_above_hull_meV_per_atom": 0, "magnetic_order": "none"}, "notes_on_the_results": {"notes": ["There are imaginary modes at 1 of the 4 wavevectors that were calculated. The lowest calculated mode is 94i cm⁻¹ at q = (1/2, 1/2, 0). It has 100% of its kinetic energy on O, and moves the atoms mostly perpendicular to c. O moves furthest. So the crystal would distort at 0 K, unless zero-point motion prevents it. Heat can make such a structure stable, which harmonic phonons can't show.", "The sums over the modes don't count as values, since they need every mode to be real. With every imaginary mode, which is 0.1% of all, taken as a real one of the same size, the sums over the zone give a mean frequency of 184 cm⁻¹, a zero-point energy of 34.2 meV per atom, and at 298 K an entropy of 33.0 and a heat capacity of 23.0 J/(K·mol of atoms)."]}, "run_times": {"this_property": ["Our DFT code, r²SCAN single point, 11 runs (9 atoms, 200 k-points): 15 to 48 s each on 4 vCPUs (AMD EPYC), summing to 7.5 min.", "Our DFT code, r²SCAN single point, 19 runs (18 atoms, 100 k-points): 20 to 27 s each on 16 vCPUs (AMD EPYC), summing to 7.4 min.", "Our DFT code, r²SCAN DFPT permittivity and Born charges with their ground state (9 atoms, 144 k-points, 576-point k-mesh for the density and further k-points of its own for the field's response): 28 s on 16 vCPUs (AMD EPYC).", "phonopy, phonon spectrum and thermal properties from given force constants (9 atoms): 3 s on 4 vCPUs (AMD EPYC).", "phonopy, phonon density of states from given force constants (9 atoms): 2 s on 4 vCPUs (AMD EPYC).", "phonopy, phonon dispersion from given force constants (9 atoms): 2 s on 4 vCPUs (AMD EPYC).", "Together these used 2.6 vCPU-hours."]}}